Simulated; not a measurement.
{"formula": "C17H13ClN4O", "space_group": "P-1", "property": "effective masses", "method": {"name": "r²SCAN+rVV10 without spin–orbit coupling or phonons, as the bare bands' conductivity masses, averaged over each edge's carriers at 300 K", "program": "The DFT code and BoltzTraP2 26.3.1"}, "notes": ["A carrier's mass is the harmonic mean over directions.", "The distance to the next band is the least at one k-point, among the states within 0.1 eV of the edge.", "Coordinates of k are in the reciprocal axes of the conventional cell.", "The remaining notes are on the crystal's structure and ground state.", "In a crystal of molecules, the gap in r²SCAN+rVV10 was typically 35 to 45% narrower than by G₀W₀ in our tests."], "structure": {"cell": {"a": 8.594, "b": 9.775, "c": 10.09, "alpha": 112.06, "beta": 92.5, "gamma": 111.13}, "sites": [["C", "2i", 0.0209, 0.0344, 0.2889], ["C", "2i", 0.1246, 0.929, 0.7149], ["C", "2i", 0.1273, 0.3689, 1.0042], ["C", "2i", 0.1417, 0.4126, 0.6688], ["C", "2i", 0.1691, 0.8912, 0.8275], ["C", "2i", 0.1849, 0.3835, 0.7893], ["C", "2i", 0.2185, 0.9272, 0.605], ["C", "2i", 0.2391, 0.4046, 0.5646], ["C", "2i", 0.2618, 0.3269, 0.0254], ["C", "2i", 0.3076, 0.8493, 0.8303], ["C", "2i", 0.3284, 0.3448, 0.8], ["C", "2i", 0.3482, 0.807, 0.9465], ["C", "2i", 0.3588, 0.8885, 0.6104], ["C", "2i", 0.3653, 0.3136, 0.9229], ["C", "2i", 0.3807, 0.3665, 0.573], ["C", "2i", 0.4034, 0.8504, 0.7212], ["C", "2i", 0.4245, 0.338, 0.6896], ["H", "2i", 0.0325, 0.4418, 0.6612], ["H", "2i", 0.0472, 0.3815, 0.0847], ["H", "2i", 0.095, 0.8935, 0.912], ["H", "2i", 0.1347, 0.6749, 0.1843], ["H", "2i", 0.1819, 0.9556, 0.5178], ["H", "2i", 0.2496, 0.8525, 0.274], ["H", "2i", 0.287, 0.3063, 0.1206], ["H", "2i", 0.2695, 0.8125, 0.0288], ["H", "2i", 0.4315, 0.8854, 0.525], ["H", "2i", 0.4543, 0.3603, 0.4885], ["H", "2i", 0.4214, 0.7332, 0.1362], ["H", "2i", 0.464, 0.6886, 0.3046], ["H", "2i", 0.5131, 0.8211, 0.7256], ["O", "2i", 0.2533, 0.7469, 0.2404], ["N", "2i", 0.086, 0.396, 0.8912], ["N", "2i", 0.1415, 0.0081, 0.2929], ["N", "2i", 0.4732, 0.7648, 0.9514], ["N", "2i", 0.4977, 0.2714, 0.9364], ["Cl", "2i", 0.1897, 0.4453, 0.4183]], "relaxed_in": "r²SCAN+rVV10", "starting_structure": "a measured one from the Crystallography Open Database"}, "values": {"electron_mass_mₑ": 6.8, "electron_masses_by_direction_mₑ": {"at 7° from [101]": 2.7, "at 10° from [110]": 21, "at 12° from [1−1−1]": 36}, "electron_density_of_states_mass_mₑ": 7.5, "effective_density_of_conduction_states_at_300_K_per_cm3": 5.1e+20, "conduction_bottom_at": "zone-boundary point k = (0, 0.5, 0)", "distance_to_the_next_conduction_band_eV": 0.15, "hole_mass_mₑ": 6.0, "hole_masses_by_direction_mₑ": {"at 3° from [101]": 2.3, "at 7° from [10−1]": 27, "normal to the ac plane": 44}, "hole_density_of_states_mass_mₑ": 5.8, "effective_density_of_valence_states_at_300_K_per_cm3": 3.5e+20, "valence_top_at": "zone-boundary point k = (0.5, 0, −0.5)", "distance_to_the_next_valence_band_eV": 0.15}, "ground_state": {"method": "r²SCAN+rVV10", "program": "dft", "energy_above_hull_meV_per_atom": 275, "magnetic_order": "none"}, "notes_on_the_results": {"on_the_method": {"known_error": "We have no test on crystals of molecules or on bands as narrow as its electrons' and holes', whose masses depend strongly on the functional, and whose real carriers often hop as small polarons."}}, "run_times": {"this_property": ["r²SCAN+rVV10 single point with band energies, 6 runs (72 atoms, 18 k-points): from 21 s (bands at 1 k-point) to 97 s (bands at 273 k-points) on 16 vCPUs (Intel Xeon), summing to 5.8 min.", "BoltzTraP2, band interpolation and Boltzmann transport (72 atoms, 5 bands, 566 irreducible k-points): 5 s on 4 vCPUs (Intel Xeon).", "Together these used 94 vCPU-minutes."]}}